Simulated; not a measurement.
{"formula": "Sc4As3Te", "space_group": "Cmmm", "property": "Bader charges", "method": {"name": "r²SCAN, with Bader's analysis of the density", "program": "our DFT code", "known_error": "In our tests on over 100 crystals, our DFT code's and VASP's mean charges of an element differed by 0.01 e in the median, and by about 0.3 e at most, in perchlorates, where our DFT code's match a calculation with all the electrons."}, "notes": ["Sites are numbered by element in the order of the structure's list, and are given only where an element's atoms differ by 0.05 e or more.", "A Bader charge is not an oxidation state: in a salt it's usually smaller, and in an alloy it also counts how the atoms share the space.", "Our own script averages the atoms' charges, and gives any maximum of the density on a bond between two like atoms of a non-metal or metalloid to those atoms.", "Electrons between the atoms, as in an electride, count as an atom's unless the density has a maximum there.", "The values leave out spin–orbit coupling."], "caution": "The crystal's structure or ground state is in some doubt; see the notes after the results.", "values": {"mean_charges_e": {"Sc": 1.65, "As": -1.76, "Te": -1.32}, "charges_of_unlike_sites_e": {"As1": -1.81, "As2": -1.73}, "mean_basin_volumes_Å3": {"Sc": 11.4, "As": 31.0, "Te": 34.9}}, "structure": {"cell": {"a": 7.914, "b": 11.142, "c": 3.931}, "sites": [["Sc", "4g", 0.2698, 0, 0], ["Sc", "4j", 0, 0.2591, 0.5], ["As", "2c", 0.5, 0, 0.5], ["As", "4e", 0.25, 0.25, 0], ["Te", "2d", 0, 0, 0.5]], "relaxed_in": "r²SCAN", "starting_structure": "a calculated one from the Alexandria database"}, "ground_state": {"method": "r²SCAN", "program": "our DFT code", "energy_above_hull_meV_per_atom": 36, "magnetic_order": "none"}, "notes_on_the_results": {"notes": ["The remaining notes are on the crystal's structure and ground state.", "Another structure of this formula, one built by analogy with a form of Sc₄P₃Te, in space group P6_3/mmc, lies 35 meV per atom below the crystal."]}, "run_times": {"this_property": ["Our DFT code, r²SCAN single point with Bader charges (8 atoms, 540 k-points): 25 s on 4 vCPUs (AMD EPYC)."]}}